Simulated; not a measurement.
{"formula": "GdCrOS2", "space_group": "C2/m", "property": "altermagnetism and spin splitting", "method": {"name": "r²SCAN", "program": "dft", "known_error": "Its classing of a given order agreed with a second analysis for all 137 antiferromagnets in our tests, so it is as sure as the calculated order and structure."}, "notes": ["The remaining notes are on the crystal's structure and ground state.", "r²SCAN can choose the wrong magnetic order, or give one to a crystal that really has none."], "caution": "The crystal's structure or ground state is in some doubt; see the notes after the results.", "structure": {"cell": {"a": 11.404, "b": 3.627, "c": 7.818, "beta": 90.58}, "sites": [["Gd", "4i", 0.2353, 0, 0.2955], ["Cr", "2a", 0, 0, 0], ["Cr", "2d", 0, 0.5, 0.5], ["O", "4i", 0.333, 0, 0.5619], ["S", "4i", 0.0473, 0, 0.6993], ["S", "4i", 0.3616, 0, 0.9687]], "relaxed_in": "r²SCAN", "starting_structure": "a calculated one, made by putting other elements into a structure from the Materials Project or the Crystallography Open Database and relaxing it with the learned potential PET-OMat"}, "values": {"is_altermagnet": false, "largest_spin_moment_within_a_sphere_μB": 6.85}, "ground_state": {"method": "r²SCAN", "program": "dft", "energy_above_hull_meV_per_atom": 1, "magnetic_order": "antiferromagnetic"}, "notes_on_the_results": {"notes": ["In the calculated order, Cr spins are parallel out to 4.31 Å, and opposed in all of the Cr1–Cr1 pairs at 5.98 Å and in all of the Cr2–Cr2 pairs at 5.98 Å. In the calculated order, Gd spins are parallel out to 3.63 Å, and opposed in all of the Gd–Gd pairs at 3.69 Å and in all at 4.98 Å. An element's sites are numbered as they come in the structure. The real crystal's pattern can be another.", "It isn't an altermagnet, since a translation takes one spin's atoms to the other's, which makes the two spins' bands the same at every k-point. None of the orders that were searched is one.", "The remaining notes are on the crystal's structure and ground state.", "Without a U, the gap in r²SCAN of a compound with moments on an open d shell can be several times too narrow."]}}